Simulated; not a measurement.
{"formula": "Cs2RbTlBi2", "space_group": "Ibam", "property": "band gap", "method": {"name": "HSE06, without phonons or spin–orbit coupling, but for the values that name the coupling", "program": "dft", "known_error": "In our tests on 56 compounds of Tl, Pb or Bi, HSE06 without spin–orbit coupling missed the measured gap by 0.5 eV on average, and was usually too wide."}, "notes": ["HSE06's band edges were sought on its k-mesh, at points where the ground state's bands lie at or near their edges, and where its own levels pointed to a narrower gap. So a place that symmetry doesn't fix is usually taken from those bands, and is only rough.", "The change that spin–orbit coupling makes to the gap is from HSE06 made self-consistent with it.", "In our tests on 16 gaps under 4 eV, HSE06 with the coupling was 0.2 eV narrower than measured on average, and it can be 1 eV narrower in an ionic crystal.", "Coordinates of k are in the reciprocal axes of the conventional cell."], "caution": "Some of these results are doubtful; see the notes after them.", "structure": {"cell": {"a": 8.48, "b": 16.813, "c": 7.89}, "sites": [["Cs", "8j", 0.2354, 0.3333, 0], ["Rb", "4a", 0, 0, 0.25], ["Tl", "4b", 0.5, 0, 0.25], ["Bi", "8j", 0.1948, 0.6004, 0]], "relaxed_in": "r²SCAN+rVV10", "starting_structure": "a calculated one from the Alexandria database"}, "values": {"band_gap_eV": 0.58, "gap_type": "indirect", "valence_top_at": "near k = (0, 0.64, 0)", "conduction_bottom_at": "Γ", "least_direct_gap_eV": 0.63, "least_direct_gap_at": "Γ", "band_gap_with_spin_orbit_eV": 0.0}, "ground_state": {"method": "r²SCAN+rVV10", "program": "dft", "energy_above_hull_meV_per_atom": 18, "band_gap_eV": 0.37, "band_gap_with_spin_orbit_eV": 0.0, "magnetic_order": "none"}, "notes_on_the_results": {"notes": ["At their nearest, the two edges' k-points lie 0.24 Å⁻¹ apart.", "With the coupling, any gap is under 0.05 eV.", "The remaining notes are on the crystal's structure and ground state.", "Spin–orbit coupling takes the ground state's density of states at the Fermi level from 0.00 to 0.03 per eV per atom."]}, "run_times": {"this_property": ["HSE06 single point with band energies (12 atoms, 32 k-points, bands at 6 k-points): 40 s on 32 vCPUs (Intel Xeon).", "HSE06 single point with band energies (12 atoms, 9 k-points, bands at 8 k-points): 20 s on 16 vCPUs (Intel Xeon).", "HSE06+SOC single point with band energies (12 atoms, 32 k-points, bands at 1 k-point): 4.0 min on 16 vCPUs (Intel Xeon).", "Together these used 91 vCPU-minutes."]}}